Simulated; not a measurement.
{"formula": "FeNi5Sb", "space_group": "P4/mmm", "property": "electric field gradients and quadrupole couplings", "method": {"name": "r²SCAN", "program": "our DFT code", "known_error": "In our tests on 74 crystals, none a known magnet or with a U, 83 quadrupole couplings lay typically 10% from the measured ones, but small ones can be far off, and in four salts with nearly degenerate d orbitals Fe's Mössbauer splittings were mostly 1.6 to 3 times too large."}, "notes": ["The gradients are for atoms at rest. Vzz is the tensor's principal value of largest size. A coupling is the size of eQVzz/h, for the isotope's tabulated quadrupole moment Q (Stone, IAEA, INDC(NDS)-0833, 2021). A site's number counts its element's sites in the structure's order.", "Spin–orbit coupling is left out, which can move the gradients at and beside Sb. In our tests it moved some heavy elements' by next to nothing, and Bi's in Bi₂Se₃ by over half.", "The gradients are those of the magnetic state, whose order, uneven filling of the orbitals or slight distortion can give a site a gradient or an asymmetry that the structure's symmetry forbids. Where it makes a site's atoms differ, the largest is given. An NQR line leaves out the hyperfine field of that order, which would split it.", "The remaining notes are on the crystal's structure and ground state.", "r²SCAN puts the magnetic metals Cr, Fe and Co too low in energy beside many of their compounds, so one that has been made can seem unstable, most of all where that element is among its competing phases.", "r²SCAN can give a metal moments that are too large, or that the real one lacks, and can choose the wrong order."], "caution": "Some of these results are doubtful; see the notes after them.", "values": {"sites": {"Fe": {"Vzz_1e21_V_per_m2": -1.42, "asymmetry": 0.0}, "Ni1": {"Vzz_1e21_V_per_m2": -1.48, "asymmetry": 0.0, "isotope": "61Ni", "quadrupole_coupling_size_MHz": 5.81, "highest_NQR_line_MHz": 2.9}, "Ni2": {"Vzz_1e21_V_per_m2": -1.31, "asymmetry": 0.84, "isotope": "61Ni", "quadrupole_coupling_size_MHz": 5.12, "highest_NQR_line_MHz": 2.84}, "Sb": {"Vzz_1e21_V_per_m2": -9.61, "asymmetry": 0.0, "Vzz_axis": "along c", "isotope": "121Sb", "quadrupole_coupling_size_MHz": 126, "highest_NQR_line_MHz": 37.9}}}, "structure": {"cell": {"a": 3.551, "c": 7.146}, "sites": [["Fe", "1a", 0, 0, 0], ["Ni", "1c", 0.5, 0.5, 0], ["Ni", "4i", 0, 0.5, 0.2395], ["Sb", "1d", 0.5, 0.5, 0.5]], "relaxed_in": "r²SCAN", "starting_structure": "a calculated one from the Alexandria database"}, "ground_state": {"method": "r²SCAN", "program": "our DFT code", "energy_above_hull_meV_per_atom": 91, "magnetic_order": "antiferromagnetic"}, "notes_on_the_results": {"notes": ["By Löwdin's projections, Sb's p orbital along the axis of Vzz holds 1.28 electrons, and the two across it 1.20 each on average. These counts move charge from anions to cations, so they compare only between sites with like neighbours, and to about 0.03 electron. In our tests an imbalance of under 0.2 electron followed the gradient poorly.", "The gradient at Ni1 and Ni2 is less sure than the known error says. In our repeats of gradients over 0.3 × 10²¹ V/m² that passed our other checks, our DFT code's and VASP's sizes differed by over a quarter at 17 of 48 sites of Ni and 12 of 44 of Ir, against 4% of all others.", "At Fe, Ni1 and Ni2, a coarser mesh of k-points may change the gradient by up to a quarter, or by 0.04 × 10²¹ V/m² where it is small.", "Where the asymmetry is near 1, Vzz's sign and axis say little."]}, "run_times": {"this_property": ["Our DFT code, r²SCAN single point with electric field gradients, 2 runs (14 atoms, spin-polarised): 27 s (484 k-points) and 59 s (972 k-points) on 16 vCPUs (AMD EPYC).", "Our DFT code, r²SCAN single point (14 atoms, 484 k-points, spin-polarised): 40 s on 16 vCPUs (Intel Xeon).", "Together these used 34 vCPU-minutes."]}}